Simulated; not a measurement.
{"formula": "Mg3Ti4(PO4)6", "space_group": "P-1", "property": "band gap and magnetic moments under pressure", "method": {"name": "r²SCAN+U (U = 1.4 eV on Ti), from cells of slightly less and more volume with the shape and atoms relaxed, at 0 K", "program": "dft", "known_error": "In our tests of r²SCAN on nine mostly stiff crystals without moments, the gap's dE/d ln V was on average 1.0 eV from the measured one and its dE/dP 7 meV per GPa, though a soft crystal's error per GPa can be many times that, and those tests say nothing of a magnet's slopes."}, "notes": ["The remaining notes are on the crystal's structure and ground state.", "r²SCAN+U can choose the wrong magnetic order, or give one to a crystal that really has none.", "A U can give moments to a compound with one d electron that really has none, as it does the metal SrVO₃, and VO₂, whose ions really pair."], "caution": "Some of these results are doubtful; see the notes after them.", "structure": {"cell": {"a": 6.426, "b": 7.995, "c": 9.346, "alpha": 104.78, "beta": 109.56, "gamma": 100.52}, "sites": [["Mg", "1a", 0, 0, 0], ["Mg", "2i", 0.2789, 0.8105, 0.2846], ["Ti", "2i", 0.0559, 0.723, 0.5258], ["Ti", "2i", 0.3984, 0.4609, 0.1261], ["P", "2i", 0.0807, 0.5854, 0.8328], ["P", "2i", 0.2325, 0.1453, 0.7746], ["P", "2i", 0.3887, 0.2211, 0.3692], ["O", "2i", 0.0199, 0.1873, 0.667], ["O", "2i", 0.0567, 0.5392, 0.6541], ["O", "2i", 0.0941, 0.7766, 0.9128], ["O", "2i", 0.1289, 0.5455, 0.1666], ["O", "2i", 0.2111, 0.9464, 0.7057], ["O", "2i", 0.2365, 0.1915, 0.9463], ["O", "2i", 0.2445, 0.2769, 0.4603], ["O", "2i", 0.2622, 0.0357, 0.2336], ["O", "2i", 0.3021, 0.5359, 0.9199], ["O", "2i", 0.3836, 0.7858, 0.507], ["O", "2i", 0.454, 0.359, 0.2909], ["O", "2i", 0.4562, 0.2572, 0.7735]], "relaxed_in": "r²SCAN+U (U = 1.4 eV on Ti)", "starting_structure": "a calculated one from the Materials Project"}, "values": {"gap_slope_with_pressure_meV_per_GPa": 3.2, "gap_slope_with_log_volume_eV": -0.37, "least_direct_gap_slope_with_log_volume_eV": -0.46, "log_moment_slope_with_log_volume": 0.12, "hydrostatic_bulk_modulus_GPa": 114}, "ground_state": {"method": "r²SCAN+U", "program": "dft", "energy_above_hull_meV_per_atom": 3, "band_gap_eV": 1.74, "magnetic_order": "ferromagnetic", "kind_of_order_is_decided_in_this_method": false}, "notes_on_the_results": {"notes": ["With 2% less and more volume (steps of 0.02 in ln V), and the shape and atoms relaxed, in the same magnetic order, the pressure changes by +2.35 and −2.23 GPa, which is a bulk modulus of 114 GPa. Each 1% of volume changes a by 0.27%, b by 0.31% and c by 0.34%, and the angles too.", "The r²SCAN+U gap changes by +6 meV when squeezed and by −9 meV when stretched, so dE/d ln V is −0.37 eV and dE/dP is 3.2 meV per GPa.", "The least direct gap changes by +8 meV when squeezed and by −10 meV when stretched, so its dE/d ln V is −0.46 eV and its dE/dP is 4.0 meV per GPa.", "The integral of the spin density's size, which is 0.12 μB per atom, changes by −0.24% when squeezed and by +0.25% when stretched, so d ln m/d ln V is 0.12. The net moment doesn't change.", "A slope of under 1 eV in the volume is within the method's error, so even its sign is unsure.", "The remaining notes are on the crystal's structure and ground state.", "The magnetic order is undecided, since the lowest states are too close to rank with confidence."]}, "run_times": {"this_property": ["r²SCAN+U relaxation in a fixed cell, 9 runs (37 atoms, 96 k-points, spin-polarised): from 47 s (1 step) to 5.3 min (5 steps) on 16 vCPUs, summing to 27 min.", "r²SCAN+U single point with band energies, 3 runs (37 atoms, 96 k-points, spin-polarised): from 68 s (bands at 78 k-points) to 87 s (bands at 81 k-points) on 16 vCPUs (AMD EPYC), summing to 3.8 min.", "Together these used 8.2 vCPU-hours."]}}